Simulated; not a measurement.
{"formula": "NbIrSi", "space_group": "Pnma", "property": "band gap", "method": {"name": "HSE06, without phonons or spin–orbit coupling, but for the values that name the coupling", "program": "dft", "known_error": "In our tests HSE06 closed several narrow gaps, of up to 0.3 eV, and an optical one of 0.75 eV. A zero can also be false where the real crystal has a lower symmetry."}, "structure": {"cell": {"a": 6.436, "b": 3.788, "c": 7.282}, "sites": [["Nb", "4c", 0.0237, 0.25, 0.1719], ["Ir", "4c", 0.1453, 0.25, 0.564], ["Si", "4c", 0.2703, 0.25, 0.8757]], "relaxed_in": "r²SCAN", "starting_structure": "a measured one from the Crystallography Open Database"}, "values": {"band_gap_eV": 0.0, "band_gap_with_spin_orbit_eV": 0.0}, "ground_state": {"method": "r²SCAN", "program": "dft", "energy_above_hull_meV_per_atom": 0, "band_gap_eV": 0.0, "band_gap_with_spin_orbit_eV": 0.0, "magnetic_order": "none"}, "notes_on_the_results": {"notes": ["The valence and conduction bands overlap, by at least 0.52 eV.", "When HSE06 is made self-consistent with spin–orbit coupling, any gap is still under 0.05 eV."]}, "run_times": {"this_property": ["HSE06 single point with band energies (12 atoms, 108 k-points, bands at 10 k-points): 2.8 min on 16 vCPUs (AMD EPYC).", "HSE06+SOC single point with band energies (12 atoms, 108 k-points, bands at 3 k-points): 6.6 min on 32 vCPUs (AMD EPYC).", "Together these used 4.3 vCPU-hours."]}}